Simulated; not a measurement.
{"property": "hyperfine couplings of a paramagnetic defect, as ESR and ENDOR would see them", "host": "wurtzite GaN", "formula": "GaN", "defect": "Al on a site of Ga next to Mg on a site of Ga", "symbol": "Al_Ga–Mg_Ga", "charge": 0, "spin_S": "1/2", "method": "Every coupling is calculated by DFT, and not measured, in the plane-wave PAW program VASP 6.6.1 (a patched build), with the tensors as in Szász, Hornos, Marsman and Gali (Phys. Rev. B 88, 075202). Each is under its method's name: the screened hybrid HSE06; DD-PBE0, an unscreened hybrid with a share of 1/ε∞ = 0.184 of exact exchange (with ε∞ from r²SCAN in our DFT code); the meta-GGA r²SCAN; or the GGA PBEsol. With less exact exchange a trapped carrier tends to spread further. The cell has 156 sites, on r²SCAN's lattice from our DFT code, with the Γ point alone, a cutoff of 405 eV and the PAW files Al_GW, Ga_d_GW, Mg_pv and N. The starting structure and the spin came from an earlier search over sites, shapes and spins, in r²SCAN and HSE06 in our DFT code. HSE06 relaxed it at that spin, aiming at forces under 0.05 eV/Å. Each method was then made self-consistent at that one structure and spin, from HSE06's orbitals. To show the one k-point's error, which is probably smaller in the hybrids, PBEsol was also run on a 2×2×2 Monkhorst–Pack mesh. The contact term includes VASP's perturbative term for the core's polarisation at N, which VASP finds with a GGA's potential in every method. It leaves out the frozen core's polarisation at Al, Ga and Mg. The calculation is scalar-relativistic, with no spin–orbit coupling, and so has no g shift and no orbital term. It has no vibrations either. Nuclear spins, moments and abundances are from EasySpin's table, after Stone (IAEA INDC(NDS)-0658 and 0650).", "lab_check": "For nuclei other than transition-metal guests' own, the method passed its check against 73 measured couplings of 45 centres: HSE06's median error in a coupling's size was 7%, with 65 within 30%. DD-PBE0's was 7%, r²SCAN's 10% and PBEsol's 19%. HSE06's median error in 16 measured quadrupole couplings' sizes was 8%, and 58 of 71 centres had the point group of their source's model. Signs weren't checked, and many of the measured values were read from abstracts or from others' tables. Another 8 measured centres have no finished calculation.", "known_error": "In tests in HSE06 on a few centres, the largest coupling of the atom with the most spin changed by up to 7% in a cell twice as large (5 centres, in SiC, AlN, Si₃N₄ and HfO₂), by up to 3% with a higher cutoff and finer grids (9 centres), and by under 1% when relaxed further (10). In the first two of those tests, weaker couplings changed by up to 11% and 6%. All of those were at the Γ point. For five more centres in smaller cells of InGaZnO₄, In₂O₃ and ZnO, three of them at a mean-value point, the higher cutoff and finer grids changed none by over 4%. In narrower gaps the spin reaches further, and the errors are larger: for Se⁺ in Si, in PBEsol, 512 sites on a mesh changed the nearest Si's coupling by about 20%, and a weaker one by over a factor of two. Each PAW file was tested on a few small radicals or free ions, against all-electron X2C in PySCF in the same functional, with the coupling's operator by our own code. Each isotope below has VASP's error in a for the worst test with s-like spin, and for the worst with pure p or d spin, whose a comes from polarisation alone, where there was such a test. Those errors are percentages of the all-electron HSE06 value, and a positive one lies on the side away from zero. With p or d spin, much of r²SCAN's and PBEsol's difference from HSE06 in a is this error in the core's treatment, so b and the atoms' spins compare the functionals more fairly. The field gradients weren't tested in that way. Quadrupole couplings of B, Zn, Ga, Ge and In may be somewhat off. Searching 61 defects again, with three times the random moves, found a lower state at 7 of their 183 stable charges (4%).", "definitions": "Couplings are for H = S·A·I, with the state's whole spin S, and include the sign of the isotope's magnetic moment. The isotropic part a is the contact term. The axial part b is half of the dipolar principal value of largest size, so an axial tensor has a + 2b along its axis and a − b across it. At g = 2, 28.0 MHz splits a line by 1 mT. Vzz is the electric field gradient's principal value of largest size, and η is |Vxx − Vyy|/|Vzz|. In the methods other than HSE06, b and Vzz are from the principal values whose axes lie nearest to HSE06's. An atom's spin is the net spin, in electrons, of all the space that is nearer to it than to any other atom, so a vacancy's is shared among its neighbours. The parts by angular momentum are those within its PAW sphere, which misses much of a diffuse orbital and can take in some of a neighbour's. Places are in Å from the defect's middle. They and the axes are in the Cartesian frame of the primitive cell below. A small v is a vacancy.", "notes": ["In VASP its structure or its spin's place differs clearly from the start's, so it may not be the lowest state of this charge.", "Its relaxation ended with a force of 0.21 eV/Å.", "In HSE06 40% of the net spin lies on the half of the cell's atoms that are furthest from the defect and from its main spins, so the cell is too small for this state, and its couplings would be quite different in a real crystal.", "In PBEsol and PBEsol on the mesh a level is partly filled, or a filled one lies above an empty one, so there the state isn't a gapped ground state at this spin.", "The quadrupole coupling of Al may be somewhat too small, through its PAW file."], "structure_in_HSE06": {"in_words": "One Al lies on a 4-fold site of Ga, with 4 N at 1.85 to 1.91 Å. One Mg lies on a 4-fold site of Ga, with 4 N at 2.04 to 2.05 Å. Those two atoms are 3.18 Å apart.", "atoms_as_element_x_y_z_spin": ["Al -0.80 -1.37 -0.01 0.00", "Mg 0.80 1.37 0.01 0.00", "N -0.86 0.37 -0.64 0.02", "N -2.35 -2.30 -0.61 0.01", "N 0.77 -2.27 -0.62 0.01", "N -0.79 -1.38 1.91 0.01", "N 0.81 1.38 2.04 0.02", "N 0.81 3.31 -0.65 0.03", "N 2.49 0.41 -0.66 0.06"]}, "spin_on_all_atoms_by_element": {"HSE06": {"Al": 0.0, "Ga": -0.08, "Mg": 0.0, "N": 1.08}, "DD-PBE0": {"Al": 0.0, "Ga": -0.06, "Mg": 0.0, "N": 1.06}, "r²SCAN": {"Al": 0.0, "Ga": -0.05, "Mg": 0.0, "N": 1.04}, "PBEsol": {"Al": 0.0, "Ga": 0.01, "Mg": 0.0, "N": 0.99}, "PBEsol on the mesh": {"Al": 0.0, "Ga": 0.01, "Mg": 0.0, "N": 0.99}}, "isotopes": {"²⁷Al": {"I": "5/2", "γ/2π_MHz/T": 11.103, "Q_barn": 0.1466, "natural_abundance_percent": 100.0, "tests_on_radicals": {"with s-like spin": {"all_electron_a_in_HSE06_MHz": 640, "VASP's_error_percent": {"HSE06": -1, "r²SCAN": -5, "PBEsol": 0}}, "with pure p spin": {"all_electron_a_in_HSE06_MHz": -118, "VASP's_error_percent": {"HSE06": 4, "r²SCAN": 11, "PBEsol": -4}}, "VASP's_error_in_b_in_HSE06_percent": 0}}, "²⁵Mg": {"I": "5/2", "γ/2π_MHz/T": -2.608, "Q_barn": 0.199, "natural_abundance_percent": 10.0, "tests_on_radicals": {"with s-like spin": {"all_electron_a_in_HSE06_MHz": -177, "VASP's_error_percent": {"HSE06": 0, "r²SCAN": -6, "PBEsol": 0}}, "VASP's_error_in_b_in_HSE06_percent": 1}}, "⁶⁹Ga": {"I": "3/2", "γ/2π_MHz/T": 10.248, "Q_barn": 0.171, "natural_abundance_percent": 60.108, "tests_on_radicals": {"with s-like spin": {"all_electron_a_in_HSE06_MHz": 1783, "VASP's_error_percent": {"HSE06": -1, "r²SCAN": -3, "PBEsol": 0}}, "with pure p spin": {"all_electron_a_in_HSE06_MHz": -310, "VASP's_error_percent": {"HSE06": 22, "r²SCAN": 31, "PBEsol": 5}}, "VASP's_error_in_b_in_HSE06_percent": -2}}, "¹⁴N": {"I": "1", "γ/2π_MHz/T": 3.078, "Q_barn": 0.02044, "natural_abundance_percent": 99.632, "tests_on_radicals": {"with s-like spin": {"all_electron_a_in_HSE06_MHz": 127, "VASP's_error_percent": {"HSE06": 2, "r²SCAN": 13, "PBEsol": 5}}, "with pure p spin": {"all_electron_a_in_HSE06_MHz": 26.2, "VASP's_error_percent": {"HSE06": 6, "r²SCAN": 67, "PBEsol": 22}}, "VASP's_error_in_b_in_HSE06_percent": 3}}}, "about_the_shells": "No symmetry was imposed on the runs. The approximate point group has those of the crystal's operations that keep the nearby atoms within 0.07 Å (0.2 Å in a flexible network, if its bonds match), and the main spins and their couplings within 15%, in HSE06 or on a mesh if one was run. Spins and tensors are averaged over it, since the supercell and its k-point often have less symmetry than the defect. Where they split like nuclei by more than that, the group found is too low. A shell is the nuclei of one element that lie about as far from the defect's middle and whose principal values match within about 5% of the largest, by symmetry or by chance. Its values are their mean, and its place, neighbours and axis are those of one of them. Only the defect's own atoms, those with the most spin and the most strongly coupled are given, and none that lies nearly as close to the defect's image in the next cell. The values are for one frozen structure, whose spin can be gathered on fewer atoms than ESR finds. A real centre that hops or tunnels between like distortions shows their average, and one on another of the host's sites may differ.", "approximate_point_group": "C1", "shells": [{"nucleus": "²⁷Al", "count": 1, "role": "the defect's own", "place_Å": "-0.80 -1.37 -0.01", "from_the_nearest_atom_with_the_most_spin_Å": 3.8, "neighbours": "4 N at 1.85 to 1.91 Å", "spin_on_each_atom": {"HSE06": 0.0, "DD-PBE0": 0.0, "r²SCAN": 0.0, "PBEsol": 0.001, "PBEsol on the mesh": 0.001}, "spin_in_its_sphere_in_HSE06": {"d": 0.001}, "isotropic_a_MHz": {"HSE06": -4.21, "DD-PBE0": -3.8, "r²SCAN": -3.24, "PBEsol": -2.56, "PBEsol on the mesh": -2.75}, "axial_b_MHz": {"HSE06": 0.06, "DD-PBE0": 0.07, "r²SCAN": 0.08, "PBEsol": 0.1, "PBEsol on the mesh": 0.12}, "principal_values_in_HSE06_MHz": [-4.28, -4.26, -4.09], "axis_of_b_in_HSE06": "-0.52 0.84 -0.11", "quadrupole_coupling_eQVzz/h_MHz": {"HSE06": -3.8, "DD-PBE0": -3.77, "r²SCAN": -3.65, "PBEsol": -3.63, "PBEsol on the mesh": -3.6}, "η_in_HSE06": 0.43}, {"nucleus": "²⁵Mg", "count": 1, "role": "the defect's own", "place_Å": "0.80 1.37 0.01", "from_the_nearest_atom_with_the_most_spin_Å": 2.05, "neighbours": "4 N at 2.04 to 2.05 Å", "spin_on_each_atom": {"HSE06": 0.0, "DD-PBE0": 0.001, "r²SCAN": 0.001, "PBEsol": 0.002, "PBEsol on the mesh": 0.002}, "spin_in_its_sphere_in_HSE06": {"s": -0.001, "d": 0.001}, "isotropic_a_MHz": {"HSE06": 2.02, "DD-PBE0": 1.75, "r²SCAN": 1.19, "PBEsol": 0.9, "PBEsol on the mesh": 1.01}, "axial_b_MHz": {"HSE06": -0.17, "DD-PBE0": -0.17, "r²SCAN": -0.15, "PBEsol": -0.12, "PBEsol on the mesh": -0.09}, "principal_values_in_HSE06_MHz": [2.19, 2.18, 1.68], "axis_of_b_in_HSE06": "0.77 -0.62 -0.16", "quadrupole_coupling_eQVzz/h_MHz": {"HSE06": -1.17, "DD-PBE0": -1.14, "r²SCAN": -1.01, "PBEsol": -0.86, "PBEsol on the mesh": -0.76}, "η_in_HSE06": 0.84}, {"nucleus": "⁶⁹Ga", "count": 1, "place_Å": "4.00 1.37 0.00", "from_the_nearest_atom_with_the_most_spin_Å": 1.9, "neighbours": "4 N at 1.90 to 1.96 Å", "spin_on_each_atom": {"HSE06": -0.002, "DD-PBE0": -0.002, "r²SCAN": -0.001, "PBEsol": 0.0, "PBEsol on the mesh": 0.0}, "spin_in_its_sphere_in_HSE06": {"s": -0.002, "p": -0.002, "d": 0.003}, "isotropic_a_MHz": {"HSE06": -35.7, "DD-PBE0": -31.6, "r²SCAN": -27.5, "PBEsol": -16.8, "PBEsol on the mesh": -17.1}, "axial_b_MHz": {"HSE06": 1.02, "DD-PBE0": 1.04, "r²SCAN": 0.91, "PBEsol": 0.72, "PBEsol on the mesh": 0.55}, "principal_values_in_HSE06_MHz": [-37.0, -36.5, -33.7], "axis_of_b_in_HSE06": "0.93 -0.33 -0.14", "quadrupole_coupling_eQVzz/h_MHz": {"HSE06": -12.6, "DD-PBE0": -12.5, "r²SCAN": -12.4, "PBEsol": -12.1, "PBEsol on the mesh": -11.9}, "η_in_HSE06": 0.13}, {"nucleus": "⁶⁹Ga", "count": 1, "place_Å": "2.41 0.46 -2.57", "from_the_nearest_atom_with_the_most_spin_Å": 1.91, "neighbours": "4 N at 1.91 to 1.96 Å", "spin_on_each_atom": {"HSE06": -0.002, "DD-PBE0": -0.002, "r²SCAN": -0.001, "PBEsol": 0.0, "PBEsol on the mesh": 0.0}, "spin_in_its_sphere_in_HSE06": {"s": -0.002, "p": -0.002, "d": 0.003}, "isotropic_a_MHz": {"HSE06": -34.4, "DD-PBE0": -30.5, "r²SCAN": -27.0, "PBEsol": -16.5, "PBEsol on the mesh": -16.7}, "axial_b_MHz": {"HSE06": 0.6, "DD-PBE0": 0.64, "r²SCAN": 0.7, "PBEsol": 0.55, "PBEsol on the mesh": 0.26}, "principal_values_in_HSE06_MHz": [-35.3, -34.8, -33.2], "axis_of_b_in_HSE06": "0.80 -0.56 0.21", "quadrupole_coupling_eQVzz/h_MHz": {"HSE06": -10.0, "DD-PBE0": -10.0, "r²SCAN": -9.86, "PBEsol": -10.0, "PBEsol on the mesh": -9.88}, "η_in_HSE06": 0.04}, {"nucleus": "⁶⁹Ga", "count": 1, "place_Å": "2.40 -1.37 0.00", "from_the_nearest_atom_with_the_most_spin_Å": 1.91, "neighbours": "4 N at 1.91 to 1.96 Å", "spin_on_each_atom": {"HSE06": -0.002, "DD-PBE0": -0.001, "r²SCAN": -0.001, "PBEsol": 0.0, "PBEsol on the mesh": 0.001}, "spin_in_its_sphere_in_HSE06": {"s": -0.002, "p": -0.001, "d": 0.003}, "isotropic_a_MHz": {"HSE06": -33.6, "DD-PBE0": -29.9, "r²SCAN": -26.8, "PBEsol": -16.1, "PBEsol on the mesh": -15.8}, "axial_b_MHz": {"HSE06": 1.08, "DD-PBE0": 1.1, "r²SCAN": 1.04, "PBEsol": 0.92, "PBEsol on the mesh": 0.88}, "principal_values_in_HSE06_MHz": [-34.9, -34.4, -31.4], "axis_of_b_in_HSE06": "-0.60 0.79 0.10", "quadrupole_coupling_eQVzz/h_MHz": {"HSE06": -12.3, "DD-PBE0": -12.2, "r²SCAN": -11.9, "PBEsol": -11.7, "PBEsol on the mesh": -11.6}, "η_in_HSE06": 0.26}, {"nucleus": "⁶⁹Ga", "count": 1, "place_Å": "-0.77 4.15 0.00", "from_the_nearest_atom_with_the_most_spin_Å": 5.0, "neighbours": "4 N at 1.91 to 1.96 Å", "spin_on_each_atom": {"HSE06": -0.001, "DD-PBE0": 0.0, "r²SCAN": 0.0, "PBEsol": 0.001, "PBEsol on the mesh": 0.001}, "spin_in_its_sphere_in_HSE06": {"s": -0.002, "d": 0.003}, "isotropic_a_MHz": {"HSE06": -29.4, "DD-PBE0": -26.2, "r²SCAN": -24.0, "PBEsol": -15.0, "PBEsol on the mesh": -15.4}, "axial_b_MHz": {"HSE06": 1.63, "DD-PBE0": 1.62, "PBEsol": 1.1, "PBEsol on the mesh": 0.79}, "principal_values_in_HSE06_MHz": [-31.3, -30.7, -26.1], "axis_of_b_in_HSE06": "0.83 -0.48 -0.29", "quadrupole_coupling_eQVzz/h_MHz": {"HSE06": -10.8, "DD-PBE0": -10.7, "r²SCAN": -10.7, "PBEsol": -10.7, "PBEsol on the mesh": -10.8}, "η_in_HSE06": 0.31}, {"nucleus": "¹⁴N", "count": 1, "role": "the one with the most spin in HSE06", "place_Å": "2.49 0.41 -0.66", "neighbours": "3 Ga at 1.90 to 1.91 Å and 1 Mg at 2.05 Å", "spin_on_each_atom": {"HSE06": 0.058, "DD-PBE0": 0.055, "r²SCAN": 0.047, "PBEsol": 0.04, "PBEsol on the mesh": 0.041}, "spin_in_its_sphere_in_HSE06": {"s": 0.001, "p": 0.042}, "isotropic_a_MHz": {"HSE06": 1.84, "DD-PBE0": 1.5, "r²SCAN": 2.49, "PBEsol": 0.83, "PBEsol on the mesh": 0.81}, "core's_part_of_a_in_HSE06_MHz": -3.12, "axial_b_MHz": {"HSE06": 3.06, "DD-PBE0": 2.89, "r²SCAN": 2.4, "PBEsol": 1.72}, "principal_values_in_HSE06_MHz": [7.95, -1.22, -1.22], "axis_of_b_in_HSE06": "0.82 -0.54 -0.20", "quadrupole_coupling_eQVzz/h_MHz": {"HSE06": -1.38, "DD-PBE0": -1.42, "r²SCAN": -1.55, "PBEsol": -1.61, "PBEsol on the mesh": -1.65}, "η_in_HSE06": 0.05}, {"nucleus": "¹⁴N", "count": 1, "place_Å": "0.81 3.31 -0.65", "from_the_nearest_atom_with_the_most_spin_Å": 3.34, "neighbours": "3 Ga at 1.90 to 1.91 Å and 1 Mg at 2.04 Å", "spin_on_each_atom": {"HSE06": 0.031, "DD-PBE0": 0.03, "r²SCAN": 0.032, "PBEsol": 0.031, "PBEsol on the mesh": 0.036}, "spin_in_its_sphere_in_HSE06": {"s": 0.001, "p": 0.023}, "isotropic_a_MHz": {"HSE06": 0.66, "DD-PBE0": 0.58, "r²SCAN": 1.64, "PBEsol": 0.59, "PBEsol on the mesh": 0.69}, "core's_part_of_a_in_HSE06_MHz": -1.69, "axial_b_MHz": {"HSE06": 1.69, "DD-PBE0": 1.64, "r²SCAN": 1.64, "PBEsol": 1.21, "PBEsol on the mesh": 1.12}, "principal_values_in_HSE06_MHz": [4.04, -1.03, -1.02], "axis_of_b_in_HSE06": "-0.70 0.72 0.03", "quadrupole_coupling_eQVzz/h_MHz": {"HSE06": -1.89, "DD-PBE0": -1.89, "r²SCAN": -1.83, "PBEsol": -1.75, "PBEsol on the mesh": -1.68}, "η_in_HSE06": 0.14}], "agreement_between_methods": {"about": "Each is against HSE06. The overlap is 1 − Σ|s − s′|/Σ(|s| + |s′|) over all atoms, and is 1 where their spins are the same. The counts and the mean are over the shells above that have a principal value of 5 MHz or more in HSE06, and the mean is of the changes' sizes, in the principal value whose axis lies nearest to that of HSE06's largest.", "DD-PBE0": {"overlap_of_the_atoms'_spins": 0.98, "shells_with_the_same_sign_of_a": "5 of 5", "same_strongest_shell": true, "mean_change_in_the_largest_principal_value_percent": 10}, "r²SCAN": {"overlap_of_the_atoms'_spins": 0.96, "shells_with_the_same_sign_of_a": "5 of 5", "same_strongest_shell": true, "mean_change_in_the_largest_principal_value_percent": 17}, "PBEsol": {"overlap_of_the_atoms'_spins": 0.91, "shells_with_the_same_sign_of_a": "5 of 5", "same_strongest_shell": true, "mean_change_in_the_largest_principal_value_percent": 48}}, "host_crystal": {"space_group": "P6_3mc", "primitive_cell_Å": ["3.1839 0.0000 0.0000", "-1.5920 2.7574 0.0000", "0.0000 0.0000 5.1846"], "supercell_matrix": [[3, -1, 1], [-2, -3, 2], [1, -2, -2]], "nearest_image_Å": 12.6}, "run_times": ["a rough start in PBEsol or PBEsol+U, an HSE06 relaxation, and the couplings in HSE06 and then in the three other methods, and in PBEsol on a mesh, in VASP (156 atoms): 48,883 s on 32 vCPUs (AMD EPYC)."]}